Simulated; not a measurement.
{"formula": "Pd12AgAl3", "space_group": "P4/mmm", "property": "orbital make-up of the electronic states", "method": {"name": "r²SCAN, with Löwdin's projections of the states", "program": "our DFT code", "known_error": "In our tests on 61 crystals, our DFT code and VASP agreed within 0.05 eV on a centre and 1 point on a share nine times in ten, but another choice of orbitals often changes a share by 10 to 60% of itself, and typically moves a centre by 0.1 eV, or by 0.3 for an early metal's d and 0.7 for a metal's p."}, "notes": ["Our DFT code projects the states on free atoms' orbitals, made orthogonal by Löwdin's method, and our own script averages over energy, so counts and shares are approximate.", "A shell's centre is the mean energy of the middle 80% of its filled states, over all its element's atoms, and its marks are the means around their 10% and 90% points. Its count includes its share of the bonds, so a formally empty shell has one too.", "Energies are from the Fermi level, and states are counted down to −12 eV, or −17 for Al 3p. A shell may have gaps between its marks, so its centre is a mean and needn't be a level. Weight in a distant band can pull a mark far out, and the centre too.", "Densities of states are of both spins, and are converged to about 5%, except beside narrow peaks and in dips. Those at the Fermi level are averaged over about 0.1 eV, so beside a steep edge they take in its tail.", "The rest of the states lies in shells that aren't named, such as most elements' outer s, or in no orbital, as between the atoms. Most metals' empty p shells aren't projected on, so their neighbours' counts and shares take in part of that weight."], "structure": {"cell": {"a": 3.917, "c": 15.375}, "sites": [["Pd", "1a", 0, 0, 0], ["Pd", "1b", 0, 0, 0.5], ["Pd", "2g", 0, 0, 0.2535], ["Pd", "4i", 0, 0.5, 0.132], ["Pd", "4i", 0, 0.5, 0.3765], ["Ag", "1c", 0.5, 0.5, 0], ["Al", "1d", 0.5, 0.5, 0.5], ["Al", "2h", 0.5, 0.5, 0.2531]], "relaxed_in": "r²SCAN", "starting_structure": "a calculated one from the Alexandria database"}, "values": {"filled_shells": {"Pd 4d": {"electrons_per_atom": 9.3, "centre_eV": -2.73, "lower_mark_eV": -4.8, "upper_mark_eV": -0.8}, "Ag 4d": {"electrons_per_atom": 9.8, "centre_eV": -4.49, "lower_mark_eV": -5.4, "upper_mark_eV": -2.1}, "Al 3p": {"electrons_per_atom": 1.9, "centre_eV": -3.94, "lower_mark_eV": -5.9, "upper_mark_eV": -1.3}}, "states_at_the_fermi_level_per_eV_per_atom": 0.79, "mean_states_per_eV_per_atom_in_ranges_from_the_fermi_level": {"−1.5 to 0 eV": 1.29, "−0.3 to 0 eV": 0.99, "0 to 0.3 eV": 0.59, "0 to 1.5 eV": 0.29}, "shares_at_the_fermi_level_percent": {"Pd 4d": 79, "Al 3p": 3, "Ag 4d": 1, "the rest": 16}, "states_at_the_fermi_level_per_eV_per_atom_of_its_element": {"Pd 4d": 0.83, "Ag 4d": 0.15, "Al 3p": 0.14}}, "ground_state": {"method": "r²SCAN", "program": "our DFT code", "energy_above_hull_meV_per_atom": 49, "magnetic_order": "none"}, "notes_on_the_results": {"notes": ["Within 1.5 eV of the Fermi level the density of states, per eV and atom and averaged over about 0.1 eV, is highest (2.02) at −1.40 eV. Within 1.5 eV of the Fermi level it is lowest (0.20) at +1.25 eV."]}, "run_times": {"this_property": ["Our DFT code, r²SCAN single point with density of states (16 atoms, 243 k-points, 1,445-point k-mesh for the density of states): 36 s on 16 vCPUs (Intel Xeon)."]}}